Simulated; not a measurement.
{"material": "I-42m Zr₃GeO₈(001) on Pnma NiSi(001)", "what": "A dielectric film's permittivity, and the inverse capacitance of its ideal interface, calculated in r²SCAN+rVV10", "check_against_measurements": "The interface capacitance from this method failed its check against measurements, so it is only an ideal, abrupt interface's and shouldn't be taken for a real device's. On six measured capacitors it did worse than guessing, being about 60 m²/F too low for two of amorphous Al₂O₃, for which sapphire stood in, and from 7 too low to 9 too high for the others. The permittivities were far better than guessing, but also missed the bars that were set beforehand: the static one through a few crystals with soft modes, and the electronic one narrowly.", "cell": {"method": "Both lattices are from r²SCAN+rVV10 in VASP, and the electrode is strained to fit the film. This is the pair's smallest fit, whose faces needn't be those that would grow. The learned potential PET-MAD, with D3's dispersion, relaxed 32 placings and chose the endings and how the two lie. r²SCAN+rVV10 in our DFT code then relaxed the stack to 0.01 eV/Å, within any symmetry that it nearly had, and with the electrode's last 3 Å held where that potential left it. The DFT runs have no spin. It wasn't searched for unstable modes, and nothing tests whether the two would react.", "film": {"bulk_lattice_lengths_A": [5.009, 5.009, 10.454], "atoms": 120, "thickness_between_outer_atoms_A": 25.6, "plane_at_the_interface_before_relaxing": "4 O"}, "electrode": {"bulk_lattice_lengths_A": [5.109, 3.329, 5.567], "atoms": 60, "thickness_between_outer_atoms_A": 12.7, "plane_at_the_interface_before_relaxing": "3 Si", "strain_in_the_plane": "+0.3% and −2.0%"}, "shortest_distance_across": "1.64 Å, from the electrode's Si to the film's O"}, "definitions": "The permittivity is along the film's normal. For a film of thickness t, 1/C per area is t/(ε ε₀) plus this one interface's inverse capacitance, and a capacitor's other interface adds its own. t counts from where the film would begin if all its atoms had the density of its middle, and each Å by which that plane is moved into the film adds 11.29/ε m²/F. A negative value only means that the film acts thinner than t. The added oxide thickness is the same quantity in Å of SiO₂. The electrode's imperfect screening is included. A small part of that, the Fermi level's rise within its bands, was worked out from its levels outside the program. Here t counts from 1.36 Å above the electrode's highest atom. Our DFT code's own output counts t from the input's dielectric_boundary, midway between the two sides, and lacks that small part, so it prints another value.", "with_relaxed_ions": {"method": "r²SCAN+rVV10, on 5×3 k-points with 0.15 eV of Gaussian smearing. A charged sheet over the film draws in 3×10¹² holes per cm², and the values come from a straight line through the potential's change in the film. The ions relax in its field, at 0 K, with the film free along its normal and in shear but clamped in its plane. Constant forces cancel those that the first relaxation left. Electrons were tried first, with frozen ions, and gave no value.", "program": "Our DFT code (PAW, 500 eV)", "known_error": "The permittivity was a median of 4% from measurements at room temperature, on 39 crystals, but four of the five measured above 30 came out 18 to 110% too high. The inverse capacitance failed its check, and in trials on about 40 stacks a thicker film, a tighter relaxation or an electrode's finer k-mesh moved it by up to 0.8 m²/F, but for one that then fell into another structure.", "errors_from_the_lines_bend_and_any_leak_alone": {"permittivity": 0.04, "inverse_capacitance_m2_per_F": 0.02}, "static_permittivity": 15.7, "inverse_interface_capacitance_m2_per_F": -2.0, "added_oxide_thickness_A": -0.7}, "with_frozen_ions": {"method": "r²SCAN+rVV10, on 5×3 k-points with 0.15 eV of Gaussian smearing. A charged sheet over the film draws in 3×10¹² holes per cm², and the values come from a straight line through the potential's change in the film. The ions are frozen. Electrons were tried first, with frozen ions, and gave no value.", "program": "Our DFT code (PAW, 500 eV)", "known_error": "The permittivity was 5% too high on average, against 36 measured crystals. This inverse capacitance wasn't compared with measurements. A k-mesh twice as fine moved it by up to 0.3 m²/F on ten electrodes. VASP repeated it within 0.5 on five of the six stacks that had a value in both codes.", "errors_from_the_lines_bend_and_any_leak_alone": {"permittivity": 0.003, "inverse_capacitance_m2_per_F": 0.02}, "electronic_permittivity": 4.56, "inverse_interface_capacitance_m2_per_F": -0.3, "added_oxide_thickness_A": -0.1}, "bulk_crystal": {"method": "The dielectric response of the film's bulk crystal in r²SCAN+rVV10, along the film's normal, at 0 K and in a fixed cell", "program": "our DFT code", "known_error": "Against measurements, the electronic value was 5% too high on average (41 crystals). The static one was a median of 5% off (43), but up to 60% too high where a mode is soft, and over three times too high in rutile.", "pressure_at_this_lattice_GPa": -0.3, "static_permittivity": 15.7, "electronic_permittivity": 4.56}, "structure": {"about": "As relaxed above. The first 120 atoms are the film's.", "cell_in_the_plane_A": [[5.009, 0.0], [0.0, 10.018]], "symbols": "O O Zr Zr O O O O Zr Ge O O O O Zr Zr O O O O Zr Ge O O O O Zr Zr O O O O Zr Ge O O O O Zr Zr O O O O Zr Ge O O O O Zr Zr O O O O Zr Ge O O O O Zr Zr O O O O Zr Ge O O O O Zr Zr O O O O Zr Ge O O O O Zr Zr O O O O Zr Ge O O O O Zr Zr O O O O Zr Ge O O O O Zr Zr O O O O Zr Ge O O Si Ni Ni Si Si Ni Ni Si Si Ni Ni Si Si Ni Ni Si Si Ni Ni Si Si Ni Ni Si Si Ni Ni Si Si Ni Ni Si Si Ni Ni Si Si Ni Ni Si Si Ni Ni Si Si Ni Ni Si Si Ni Ni Si Si Ni Ni Si Si Ni Ni Si", "positions_A": "3.59 3.69 45.81; 1.28 1.38 45.81; 2.43 5.04 44.86; 4.94 2.53 44.86; 0.93 4.04 43.97; 3.94 1.03 43.97; 3.51 3.61 43.14; 1.36 1.46 43.14; 4.94 0.03 42.25; 2.43 2.53 42.23; 3.51 1.46 41.32; 1.36 3.61 41.32; 0.91 1.01 40.57; 3.95 4.06 40.57; -0.07 2.53 39.63; 2.43 0.03 39.63; 3.41 1.55 38.69; 1.45 3.52 38.68; 1.00 1.10 37.94; 3.87 3.97 37.94; 2.43 2.53 37.02; -0.07 0.03 37.01; 1.00 3.97 36.08; 3.87 1.10 36.08; 3.41 3.52 35.35; 1.45 1.55 35.35; 2.43 0.03 34.40; -0.07 2.53 34.40; 0.90 4.06 33.46; 3.96 1.01 33.46; 3.49 3.60 32.73; 1.36 1.46 32.73; -0.07 0.02 31.79; 2.43 2.53 31.79; 3.50 1.46 30.87; 1.36 3.60 30.87; 0.92 1.02 30.15; 3.94 4.05 30.13; -0.08 2.52 29.19; 2.41 0.01 29.17; 3.40 1.54 28.25; 1.43 3.52 28.24; 0.99 1.08 27.54; 3.85 3.98 27.51; 2.42 2.54 26.59; -0.06 0.03 26.57; 0.96 3.94 25.65; 3.85 1.08 25.67; 3.40 3.49 24.90; 1.41 1.52 24.99; 2.35 0.05 24.02; -0.07 2.53 24.00; 1.13 3.87 23.06; 3.96 0.91 23.09; 3.73 3.46 22.25; 1.41 1.40 22.37; 4.89 9.97 21.41; 2.62 2.32 21.45; 3.73 1.41 20.45; 1.59 3.40 20.40; 3.59 8.70 45.81; 1.28 6.39 45.81; 2.43 0.03 44.86; 4.94 7.54 44.86; 0.93 9.05 43.97; 3.94 6.04 43.97; 3.51 8.62 43.14; 1.36 6.47 43.14; 4.94 5.04 42.25; 2.43 7.54 42.23; 3.51 6.47 41.32; 1.36 8.62 41.32; 0.91 6.02 40.57; 3.96 9.07 40.57; -0.07 7.54 39.62; 2.43 5.04 39.63; 3.41 6.56 38.68; 1.45 8.52 38.68; 1.00 6.11 37.94; 3.87 8.98 37.94; 2.43 7.54 37.01; -0.07 5.04 37.01; 1.00 8.98 36.08; 3.87 6.11 36.08; 3.42 8.53 35.34; 1.45 6.56 35.34; 2.43 5.03 34.40; -0.07 7.54 34.39; 0.91 9.06 33.45; 3.95 6.02 33.45; 3.50 8.61 32.71; 1.36 6.47 32.71; -0.08 5.04 31.78; 2.43 7.54 31.78; 3.49 6.47 30.84; 1.37 8.61 30.84; 0.90 6.02 30.10; 3.96 9.07 30.10; -0.08 7.54 29.15; 2.43 5.04 29.17; 3.41 6.55 28.21; 1.45 8.52 28.20; 0.99 6.11 27.46; 3.87 8.95 27.45; 2.43 7.52 26.52; -0.09 5.03 26.56; 1.00 8.99 25.61; 3.85 6.09 25.62; 3.42 8.49 24.78; 1.47 6.56 24.82; 2.54 5.08 23.90; -0.06 7.53 23.86; 1.05 8.94 22.93; 4.23 5.84 23.04; 3.78 8.26 21.90; 1.70 6.18 22.07; 0.23 4.85 21.39; 2.73 7.16 20.83; 3.88 5.79 20.36; 1.35 9.92 20.16; 4.57 0.18 6.00; 1.03 8.53 6.44; 3.58 8.53 7.09; 2.05 0.18 7.57; 0.24 8.53 8.60; 3.68 0.18 9.18; 1.18 0.18 9.85; 2.75 8.53 10.44; 4.55 0.19 11.39; 1.10 8.52 11.97; 3.61 8.52 12.65; 2.03 0.20 13.20; 0.25 8.51 14.20; 3.70 0.24 14.71; 1.19 0.22 15.35; 2.75 8.53 15.86; 4.55 0.22 16.91; 1.03 8.56 17.27; 3.53 8.62 18.01; 1.89 0.05 18.62; 4.57 3.52 6.00; 1.03 1.85 6.44; 3.58 1.85 7.09; 2.05 3.52 7.57; 0.24 1.85 8.60; 3.68 3.52 9.16; 1.19 3.52 9.83; 2.75 1.86 10.42; 4.54 3.53 11.35; 1.10 1.88 11.96; 3.61 1.88 12.63; 2.05 3.53 13.28; 0.25 1.91 14.16; 3.68 3.55 14.85; 1.16 3.54 15.49; 2.75 1.86 16.03; 4.56 3.50 17.20; 1.08 1.81 17.48; 3.50 1.70 18.26; 1.98 3.47 18.67; 4.57 6.86 6.00; 1.03 5.19 6.44; 3.58 5.19 7.09; 2.05 6.86 7.57; 0.24 5.19 8.60; 3.68 6.87 9.18; 1.19 6.85 9.84; 2.76 5.19 10.42; 4.55 6.85 11.37; 1.10 5.17 11.95; 3.60 5.18 12.63; 2.03 6.83 13.24; 0.26 5.15 14.15; 3.68 6.77 14.77; 1.17 6.79 15.42; 2.74 5.18 16.14; 4.53 6.85 17.04; 1.06 5.20 17.63; 3.52 5.23 18.33; 1.94 7.04 18.55"}, "notes_on_the_results": {"warnings": ["At the interface, 1 O of the film's atoms lost at least half of their bonds within it."]}, "run_times": ["structure search with the learned potential PET-MAD and D3 (180 atoms): 375 s on 16 vCPUs (AMD EPYC).", "r²SCAN+rVV10 relaxation of the stack in our DFT code (180 atoms): 868 s on 32 vCPUs (AMD EPYC).", "r²SCAN+rVV10 gating of the stack with frozen ions in our DFT code, 2 runs (180 atoms): 699 to 857 s each on 32 vCPUs (AMD EPYC).", "r²SCAN+rVV10 gating of the stack with relaxed ions in our DFT code (180 atoms): 2,923 s on 60 vCPUs (AMD EPYC).", "r²SCAN+rVV10 dielectric response of the bulk crystal in our DFT code (12 atoms): 71 s on 16 vCPUs (AMD EPYC)."]}